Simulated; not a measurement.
{"formula": "GeSe2", "space_group": "Fdd2", "property": "effective masses", "method": {"name": "r²SCAN+rVV10 without spin–orbit coupling or phonons, as the bare bands' conductivity masses, averaged over each edge's carriers at 300 K", "program": "The DFT code and BoltzTraP2 26.3.1", "known_error": "We have no test on bands as narrow as its holes', whose masses depend strongly on the functional, and whose real carriers often hop as small polarons, while in our tests the electrons' masses of 12 semiconductors were 8% off HSE06's."}, "notes": ["A carrier's mass is the harmonic mean over directions.", "The distance to the next band is the least at one k-point, among the states within 0.1 eV of the edge.", "Coordinates of k are in the reciprocal axes of the conventional cell.", "The remaining notes are on the crystal's structure and ground state.", "The gap in r²SCAN+rVV10 is typically 20 to 30% too narrow, by our tests."], "caution": "The crystal's structure or ground state is in some doubt; see the notes after the results.", "structure": {"cell": {"a": 12.382, "b": 23.671, "c": 7.163}, "sites": [["Ge", "8a", 0, 0, 0], ["Ge", "16b", 0.1235, 0.1383, -0.0163], ["Se", "16b", 0.0484, 0.0746, 0.2051], ["Se", "16b", 0.0579, 0.1288, 0.6748], ["Se", "16b", 0.0866, 0.2306, 0.0891]], "relaxed_in": "r²SCAN+rVV10", "starting_structure": "a calculated one from the Materials Project"}, "values": {"electron_mass_mₑ": 1.6, "electron_masses_by_direction_mₑ": {"along a": 1.2, "along b": 1.7, "along c": 2.4}, "electron_density_of_states_mass_mₑ": 3.0, "effective_density_of_conduction_states_at_300_K_per_cm3": 1.3e+20, "conduction_bottom_at": "near k = (0, 0.28, 0.13)", "distance_to_the_next_conduction_band_eV": 0.16, "hole_mass_mₑ": 5.5, "hole_masses_by_direction_mₑ": {"along a": 5.1, "along c": 5.2, "along b": 6.3}, "hole_density_of_states_mass_mₑ": 6.7, "effective_density_of_valence_states_at_300_K_per_cm3": 4.4e+20, "valence_top_at": "near k = (1, 0.87, 0.2)", "distance_to_the_next_valence_band_eV": 0.0}, "ground_state": {"method": "r²SCAN+rVV10", "program": "dft", "energy_above_hull_meV_per_atom": 11, "magnetic_order": "none"}, "notes_on_the_results": {"notes": ["The remaining notes are on the crystal's structure and ground state.", "The crystal lies 11 meV per atom above another structure of this formula, one from the Materials Project in space group I-42d."]}, "run_times": {"this_property": ["r²SCAN+rVV10 single point with band energies, 6 runs (18 atoms, 21 k-points): from 18 s (bands at 27 k-points) to 2.1 min (bands at 320 k-points) on 16 vCPUs (AMD EPYC), summing to 7.8 min.", "r²SCAN+rVV10 single point with band energies (18 atoms, 21 k-points, bands at 2 k-points): 24 s on 4 vCPUs (AMD EPYC).", "BoltzTraP2, band interpolation and Boltzmann transport (18 atoms, 10 bands, 483 irreducible k-points): 8 s on 4 vCPUs (AMD EPYC).", "Together these used 2.1 vCPU-hours."]}}